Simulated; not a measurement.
{"series": "the step X–H → bare X + H in a nearby bond, in a cell of charge −1 (X is the site's own atom), at the dangling bonds in a stack of Al₂O₃ on As-terminated In₀.₅Ga₀.₅As(001)", "what_changes": "the site", "about": "These values are gathered from the members' own records, and the series may have further members that aren't given here. A pair of members is compared in the methods that have both. The methods disagree on it if two put it in opposite orders, each by more than any stated margin, and it's otherwise too close to tell if one is within that margin. Signs are counted likewise. A percentage is null where the mean size is within the margin. Agreement between methods doesn't show that they're right.", "quantities": [{"quantity": "the reverse barrier, in eV", "methods_and_checks": ["Plane-wave PAW DFT, with waves that fade out about a cutoff of 510 eV and end at 561, the one k-point (¼, ¼, ¼) and 0.01 eV of Gaussian smearing. A learned potential proposed each route, and r²SCAN and HSE06 each relaxed its ends and its elastic band, unless a member's note says otherwise. The other hybrids are single points on HSE06's path, and the other functionals on r²SCAN's. Each member has its own lowest route, so the partner atoms can differ, as well as what the series changes. A route has a start and an end. Each is this route's own local minimum, with the reactants or the products side by side, and their lowest form can lie well under it. Against 10 measured activation energies of H₂'s reaction with dangling bonds and of the H's loss, with zero-point terms, HSE06 was 0.35 eV off on average (16% of their size). That missed our marks, but beat predicting no change between like cases. The others' mean misses were: HISS 0.36 eV (17%), r²SCAN 0.39 eV (18%). At the Si and Ge of a channel, its barriers counted from H₂ in the gas were on average 0.33 eV too low (21%), and its energies to free an H atom 0.48 eV too high (18%). Some of the measured barriers count from H₂ dissolved in the oxide, which could move that first error by 0.1 eV (6%) either way. Those are all in Si, SiGe, SiC or SiO₂, and no other material's, passivant's or step's energy was checked. For Al₂O₃ on As-terminated In₀.₅Ga₀.₅As(001), the HSE06 barrier for holes from In₀.₅Ga₀.₅As into amorphous Al₂O₃, as a mean over its interfaces, is 1.17 eV (44%) over one laboratory's measurement. For Al₂O₃ on As-terminated In₀.₅Ga₀.₅As(001), the HSE06 barrier for electrons from the valence edge of In₀.₅Ga₀.₅As into amorphous Al₂O₃, as a mean over its interfaces, is 1.76 eV (52%) under the median of 2 laboratories' measurements. On Al₂O₃ on As-terminated In₀.₅Ga₀.₅As(001): Its faces' As was allowed to bond to the film's metal but not to O, which sets a large dipole. Seven As atoms there are threefold. In HSE06 the film's bands, and probably its defects' levels with them, lie 1.7 eV lower against the channel than on a cation-terminated (001) face, and the barrier for electrons is 1.1 eV in place of 2.8. Measured barriers are nearer the latter."], "members": [{"member": "a dangling bond on As, backed by one Al, one Ga and one In, at H107, 1.0 Å into the In₀.₅Ga₀.₅As from interface 2, the lower As-terminated (001) face of In₀.₅Ga₀.₅As under Al₂O₃", "note": "In HSE06 and r²SCAN H248 ends on As5 alone, and not midway in a bond.", "HSE06": 0.89, "HISS": 0.89, "r²SCAN": 0.83}, {"member": "a dangling bond on As, backed by one As, one Ga and one In, at H105, 1.3 Å into the In₀.₅Ga₀.₅As from interface 1, the upper As-terminated (001) face of In₀.₅Ga₀.₅As under Al₂O₃", "note": "In HSE06 and r²SCAN H248 ends on As104 alone, and not midway in a bond. In HSE06 and r²SCAN the program warned that an end may lie above its minimum, which would make the barrier from it too low. In HSE06 and r²SCAN an atom over 5 Å away moves by over 0.4 Å between the ends, so the energies may include a change in the stack itself. In HSE06 the path passes a well of at least 0.33 eV, so it is more than one step, and only one of its tops was climbed. In HSE06 the path dips at least 0.19 eV under its end on that side of the top, so the barrier from that dip is higher. In r²SCAN the path passes a well of at least 0.31 eV, so it is more than one step, and only one of its tops was climbed. In r²SCAN the path dips at least 0.20 eV under its end on that side of the top, so the barrier from that dip is higher.", "HSE06": 0.57, "HISS": 0.62, "r²SCAN": 0.54}], "agreement": {"margin": 0.05, "all methods": {"on_each_member's_sign": {"agree": 2, "disagree": 0}, "on_each_pair's_order": {"agree": 1, "disagree": 0}}, "HISS against HSE06": {"on_each_member's_sign": {"agree": 2, "disagree": 0}, "on_each_pair's_order": {"agree": 1, "disagree": 0}, "mean_difference": 0.025, "mean_absolute_difference_as_percent_of_the_mean_size": 3.4, "mean_absolute_difference_in_changes_between_members_as_percent_of_their_mean_size": 15.6}, "r²SCAN against HSE06": {"on_each_member's_sign": {"agree": 2, "disagree": 0}, "on_each_pair's_order": {"agree": 1, "disagree": 0}, "mean_difference": -0.045, "mean_absolute_difference_as_percent_of_the_mean_size": 6.2, "mean_absolute_difference_in_changes_between_members_as_percent_of_their_mean_size": 9.4}}}, {"quantity": "the top's height over the separated reactants, with the site neutral, any molecule in the gas and any carrier at the band edge of In₀.₅Ga₀.₅As, in eV", "methods_and_checks": ["Plane-wave PAW DFT, with waves that fade out about a cutoff of 510 eV and end at 561, the one k-point (¼, ¼, ¼) and 0.01 eV of Gaussian smearing. A learned potential proposed each route, and r²SCAN and HSE06 each relaxed its ends and its elastic band, unless a member's note says otherwise. The other hybrids are single points on HSE06's path, and the other functionals on r²SCAN's. Each member has its own lowest route, so the partner atoms can differ, as well as what the series changes. A route has a start and an end. Each is this route's own local minimum, with the reactants or the products side by side, and their lowest form can lie well under it. Against 10 measured activation energies of H₂'s reaction with dangling bonds and of the H's loss, with zero-point terms, HSE06 was 0.35 eV off on average (16% of their size). That missed our marks, but beat predicting no change between like cases. The others' mean misses were: HISS 0.36 eV (17%), r²SCAN 0.39 eV (18%). At the Si and Ge of a channel, its barriers counted from H₂ in the gas were on average 0.33 eV too low (21%), and its energies to free an H atom 0.48 eV too high (18%). Some of the measured barriers count from H₂ dissolved in the oxide, which could move that first error by 0.1 eV (6%) either way. Those are all in Si, SiGe, SiC or SiO₂, and no other material's, passivant's or step's energy was checked. For Al₂O₃ on As-terminated In₀.₅Ga₀.₅As(001), the HSE06 barrier for holes from In₀.₅Ga₀.₅As into amorphous Al₂O₃, as a mean over its interfaces, is 1.17 eV (44%) over one laboratory's measurement. For Al₂O₃ on As-terminated In₀.₅Ga₀.₅As(001), the HSE06 barrier for electrons from the valence edge of In₀.₅Ga₀.₅As into amorphous Al₂O₃, as a mean over its interfaces, is 1.76 eV (52%) under the median of 2 laboratories' measurements. On Al₂O₃ on As-terminated In₀.₅Ga₀.₅As(001): Its faces' As was allowed to bond to the film's metal but not to O, which sets a large dipole. Seven As atoms there are threefold. In HSE06 the film's bands, and probably its defects' levels with them, lie 1.7 eV lower against the channel than on a cation-terminated (001) face, and the barrier for electrons is 1.1 eV in place of 2.8. Measured barriers are nearer the latter."], "members": [{"member": "a dangling bond on As, backed by one Al, one Ga and one In, at H107, 1.0 Å into the In₀.₅Ga₀.₅As from interface 2, the lower As-terminated (001) face of In₀.₅Ga₀.₅As under Al₂O₃", "note": "In HSE06 and r²SCAN H248 ends on As5 alone, and not midway in a bond.", "HSE06": 1.48, "HISS": 1.31, "r²SCAN": 1.49}, {"member": "a dangling bond on As, backed by one As, one Ga and one In, at H105, 1.3 Å into the In₀.₅Ga₀.₅As from interface 1, the upper As-terminated (001) face of In₀.₅Ga₀.₅As under Al₂O₃", "note": "In HSE06 and r²SCAN H248 ends on As104 alone, and not midway in a bond. In HSE06 and r²SCAN the program warned that an end may lie above its minimum, which would make the barrier from it too low. In HSE06 and r²SCAN an atom over 5 Å away moves by over 0.4 Å between the ends, so the energies may include a change in the stack itself. In HSE06 the path passes a well of at least 0.33 eV, so it is more than one step, and only one of its tops was climbed. In HSE06 the path dips at least 0.19 eV under its end on that side of the top, so the barrier from that dip is higher. In r²SCAN the path passes a well of at least 0.31 eV, so it is more than one step, and only one of its tops was climbed. In r²SCAN the path dips at least 0.20 eV under its end on that side of the top, so the barrier from that dip is higher.", "HSE06": 1.37, "HISS": 1.23, "r²SCAN": 1.35}], "agreement": {"margin": 0.05, "all methods": {"on_each_member's_sign": {"agree": 2, "disagree": 0}, "on_each_pair's_order": {"agree": 1, "disagree": 0}}, "HISS against HSE06": {"on_each_member's_sign": {"agree": 2, "disagree": 0}, "on_each_pair's_order": {"agree": 1, "disagree": 0}, "mean_difference": -0.155, "mean_absolute_difference_as_percent_of_the_mean_size": 10.9, "mean_absolute_difference_in_changes_between_members_as_percent_of_their_mean_size": 27.3}, "r²SCAN against HSE06": {"on_each_member's_sign": {"agree": 2, "disagree": 0}, "on_each_pair's_order": {"agree": 1, "disagree": 0}, "mean_difference": -0.005, "mean_absolute_difference_as_percent_of_the_mean_size": 1.1, "mean_absolute_difference_in_changes_between_members_as_percent_of_their_mean_size": 27.3}}}]}